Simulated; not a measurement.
{"material": "amorphous Hf₀.₅Mg₀.₅O₀.₉₁N₀.₃₉ on InGaAs₂", "family": "amorphous insulators on silicon, germanium and other cubic channels", "design": {"channel": "InGaAs2", "host": "Hf", "guest": "Mg", "share": 0.5, "nitrogen": 0.3}, "what": "one cell of amorphous Hf₀.₅Mg₀.₅O₀.₉₁N₀.₃₉", "formula": "Hf25Mg25N20O45", "method": "Quenched from the melt with the learned potential PET-MAD, which also gave the vibrations, and relaxed with its cell in r²SCAN (our DFT code). The gap with vibrations is from one snapshot, so its difference from the gap at rest is noisy. A gap is at Γ. It passes over one filled level for every 20 anions, and up to as many empty ones that are spread over fewer than ten atoms. The optical permittivity is from r²SCAN in VASP.", "check_against_measurements": {"summary": "This method failed its check, against internal photoemission from one group on 12 channels and photoemission from seven groups on silicon. Between channels, a change in the insulator's conduction edge over the channel's valence edge was 0.68 eV off (root mean square), where 0.5 was allowed and predicting no change gives 0.70. A change of insulator was 0.69 eV off for electrons, against 0.64, and 0.87 for holes, against 0.92. Without silica, both were about twice as far off as predicting no change. Against internal photoemission, the conduction edges of insulators other than silica lay 0.5 eV too low on silicon, on average, and 0.5 eV too high on germanium. Barriers for holes were 0.7 eV too high on average, and Al₂O₃'s and HfO₂'s on silicon 0.9 to 2.3 eV too high. Nine of the alloy channels weren't compared, SiGe among them. The channel's gap, which the barrier for electrons subtracts, is unchecked, as are the density, the permittivity and the bonds.", "properties": {}}, "caveats": ["By our own rule, a cell is partly crystallised if its cations' strongest Bragg peak is over half a perfect crystal's. Glassy ones have 0.15 to 0.4 of it, and some lie between.", "The hybrid's gaps of these glasses can miss those of real films by about 2 eV either way. Silica's is 9.9 eV against a measured 8.9 (Afanas'ev and Stesmans, 2000)."], "quench_ps": 14.4, "partly_crystallised": false, "density_g_cm3": 7.053, "optical_permittivity_zz": 4.429, "gap_ev": {"r2scan": 3.175, "hse06": 3.954, "dielectric_dependent_pbe0": 4.49, "dielectric_dependent_pbe0_with_vibrations": 4.3}, "cations": {"Hf": {"anions_around": 5.92, "median_bond_angstrom": 2.135}, "Mg": {"anions_around": 4.56, "median_bond_angstrom": 2.053}}, "largest_force_left_ev_angstrom": 0.025, "structure_from_learned_potential": {"lattice_angstrom": [[11.262, 0.0, 0.0], [0.0, 11.262, 0.0], [0.0, 0.0, 11.262]], "sites_fractional": [["N", 0.5508, 0.1847, 0.1221], ["Mg", 0.0073, 0.2096, 0.395], ["Mg", 0.0458, 0.9914, 0.6042], ["O", 0.9256, 0.736, 0.9449], ["Mg", 0.408, 0.6892, 0.254], ["N", 0.4394, 0.6635, 0.9299], ["Mg", 0.3757, 0.9462, 0.255], ["Hf", 0.361, 0.5146, 0.9879], ["O", 0.3007, 0.1148, 0.311], ["N", 0.3696, 0.0218, 0.0848], ["N", 0.2072, 0.1484, 0.5647], ["O", 0.1354, 0.8686, 0.0011], ["O", 0.8358, 0.922, 0.7872], ["O", 0.8606, 0.6341, 0.7285], ["N", 0.7278, 0.6841, 0.059], ["Mg", 0.9554, 0.6431, 0.3272], ["Mg", 0.367, 0.2919, 0.8353], ["O", 0.1895, 0.5815, 0.9288], ["O", 0.47, 0.2089, 0.5084], ["Mg", 0.9106, 0.3305, 0.8937], ["Hf", 0.6399, 0.8735, 0.3239], ["Hf", 0.2796, 0.0268, 0.679], ["Mg", 0.8002, 0.3704, 0.4157], ["Mg", 0.55, 0.3656, 0.4994], ["Hf", 0.6185, 0.305, 0.996], ["O", 0.7575, 0.2236, 0.8983], ["Hf", 0.5275, 0.5819, 0.7743], ["Hf", 0.0807, 0.4703, 0.4833], ["Hf", 0.7137, 0.1504, 0.2641], ["Mg", 0.038, 0.6015, 0.0204], ["N", 0.1421, 0.5731, 0.3398], ["O", 0.524, 0.5245, 0.6008], ["O", 0.6693, 0.4766, 0.8414], ["O", 0.087, 0.4253, 0.1209], ["N", 0.4732, 0.9697, 0.6565], ["Hf", 0.8517, 0.8138, 0.1134], ["O", 0.5415, 0.2696, 0.8275], ["O", 0.8774, 0.3535, 0.7327], ["O", 0.0853, 0.3187, 0.8398], ["Mg", 0.558, 0.7146, 0.0517], ["N", 0.25, 0.8889, 0.5375], ["Hf", 0.3024, 0.2545, 0.444], ["N", 0.3953, 0.7061, 0.6901], ["O", 0.1432, 0.12, 0.071], ["Hf", 0.241, 0.0053, 0.9501], ["N", 0.5185, 0.8351, 0.1831], ["N", 0.7961, 0.7774, 0.296], ["O", 0.5097, 0.4338, 0.0516], ["Mg", 0.0029, 0.7051, 0.6262], ["Hf", 0.0047, 0.8796, 0.8586], ["Hf", 0.363, 0.1935, 0.1439], ["Hf", 0.0391, 0.2692, 0.6607], ["N", 0.7191, 0.9942, 0.1626], ["O", 0.7101, 0.3895, 0.5719], ["O", 0.3761, 0.4179, 0.4729], ["Mg", 0.5492, 0.6176, 0.4547], ["O", 0.7307, 0.3687, 0.1146], ["Hf", 0.9008, 0.3786, 0.153], ["Mg", 0.1144, 0.8226, 0.1766], ["O", 0.3257, 0.5682, 0.1563], ["O", 0.4774, 0.9542, 0.404], ["Mg", 0.7692, 0.0399, 0.8944], ["Mg", 0.1271, 0.2852, 0.0046], ["N", 0.3609, 0.4717, 0.7919], ["O", 0.1507, 0.324, 0.3611], ["Hf", 0.2159, 0.4521, 0.2404], ["Hf", 0.7922, 0.6115, 0.9017], ["O", 0.9431, 0.5845, 0.5077], ["O", 0.0284, 0.0408, 0.4242], ["O", 0.2632, 0.8167, 0.2685], ["O", 0.5959, 0.9802, 0.9041], ["O", 0.1732, 0.6307, 0.573], ["Mg", 0.7249, 0.6084, 0.2275], ["O", 0.3814, 0.6775, 0.4348], ["Hf", 0.428, 0.8298, 0.5476], ["O", 0.9911, 0.6988, 0.1578], ["Mg", 0.7769, 0.7838, 0.685], ["O", 0.1019, 0.7519, 0.77], ["O", 0.6435, 0.3063, 0.3485], ["Mg", 0.512, 0.8463, 0.8073], ["O", 0.6022, 0.778, 0.4842], ["O", 0.6443, 0.7233, 0.7894], ["O", 0.9019, 0.4878, 0.9798], ["Mg", 0.5246, 0.0952, 0.7864], ["N", 0.9575, 0.3372, 0.5084], ["Mg", 0.8513, 0.4902, 0.6254], ["O", 0.0429, 0.7915, 0.3811], ["N", 0.1776, 0.4065, 0.6239], ["Hf", 0.202, 0.7337, 0.4253], ["N", 0.1322, 0.9976, 0.785], ["Hf", 0.3268, 0.5275, 0.6056], ["O", 0.9551, 0.2489, 0.0331], ["O", 0.369, 0.3362, 0.26], ["O", 0.5661, 0.5691, 0.2896], ["O", 0.9494, 0.1222, 0.6592], ["O", 0.9804, 0.9357, 0.2102], ["Hf", 0.7052, 0.2908, 0.7269], ["Hf", 0.5546, 0.9933, 0.0768], ["Mg", 0.1692, 0.4618, 0.7977], ["Hf", 0.9065, 0.9063, 0.3958], ["O", 0.3031, 0.309, 0.0098], ["Hf", 0.2741, 0.7257, 0.8263], ["N", 0.6741, 0.1259, 0.6676], ["N", 0.8884, 0.2125, 0.2528], ["Mg", 0.5384, 0.404, 0.2323], ["O", 0.3435, 0.8838, 0.8586], ["O", 0.9045, 0.9813, 0.9957], ["Mg", 0.1985, 0.0183, 0.4195], ["Mg", 0.8174, 0.0215, 0.6379], ["Hf", 0.9709, 0.09, 0.1208], ["O", 0.3463, 0.1216, 0.8243], ["N", 0.7181, 0.0298, 0.4086], ["Hf", 0.5705, 0.0679, 0.5264], ["N", 0.9034, 0.8653, 0.5704], ["O", 0.854, 0.4949, 0.285]]}, "structure_after_r2scan": {"lattice_angstrom": [[11.252, 0.019, 0.026], [0.019, 11.171, 0.105], [0.026, 0.105, 11.37]], "sites_fractional": [["N", 0.5495, 0.1886, 0.1256], ["Mg", 0.0098, 0.2135, 0.3976], ["Mg", 0.0463, 0.9952, 0.6006], ["O", 0.931, 0.7278, 0.9439], ["Mg", 0.4084, 0.6896, 0.2552], ["N", 0.44, 0.6639, 0.9319], ["Mg", 0.3791, 0.9475, 0.2535], ["Hf", 0.3588, 0.5164, 0.9904], ["O", 0.3032, 0.1137, 0.3092], ["N", 0.3734, 0.0258, 0.0804], ["N", 0.2031, 0.1508, 0.5598], ["O", 0.1526, 0.8513, 0.985], ["O", 0.8306, 0.9177, 0.7954], ["O", 0.8584, 0.6339, 0.7282], ["N", 0.7305, 0.6873, 0.0569], ["Mg", 0.955, 0.6463, 0.3267], ["Mg", 0.368, 0.2909, 0.84], ["O", 0.1886, 0.5811, 0.9336], ["O", 0.468, 0.2043, 0.5048], ["Mg", 0.9097, 0.3276, 0.8955], ["Hf", 0.6375, 0.8625, 0.3363], ["Hf", 0.28, 0.0294, 0.6746], ["Mg", 0.8006, 0.37, 0.4171], ["Mg", 0.5485, 0.3625, 0.5028], ["Hf", 0.6214, 0.3127, 0.9913], ["O", 0.7591, 0.2207, 0.8957], ["Hf", 0.5232, 0.5803, 0.7771], ["Hf", 0.0798, 0.4727, 0.4843], ["Hf", 0.7124, 0.1645, 0.2516], ["Mg", 0.037, 0.596, 0.0223], ["N", 0.1408, 0.5759, 0.3385], ["O", 0.5198, 0.5233, 0.6058], ["O", 0.6651, 0.4721, 0.8542], ["O", 0.0864, 0.4261, 0.1218], ["N", 0.4755, 0.9672, 0.6552], ["Hf", 0.8616, 0.8102, 0.1077], ["O", 0.5426, 0.2656, 0.8279], ["O", 0.877, 0.3556, 0.7347], ["O", 0.0842, 0.3165, 0.8444], ["Mg", 0.5592, 0.721, 0.0509], ["N", 0.2495, 0.8892, 0.5343], ["Hf", 0.3035, 0.2545, 0.4395], ["N", 0.386, 0.7037, 0.6949], ["O", 0.1324, 0.1054, 0.0596], ["Hf", 0.2448, 0.0078, 0.9474], ["N", 0.5287, 0.8441, 0.1851], ["N", 0.7976, 0.7801, 0.2912], ["O", 0.5088, 0.4339, 0.0551], ["Mg", 0.0012, 0.7077, 0.618], ["Hf", 0.0061, 0.8741, 0.8512], ["Hf", 0.3667, 0.1957, 0.145], ["Hf", 0.0384, 0.2716, 0.6651], ["N", 0.7472, 0.0315, 0.1212], ["O", 0.7088, 0.3917, 0.5729], ["O", 0.3723, 0.4174, 0.479], ["Mg", 0.5459, 0.6125, 0.457], ["O", 0.7313, 0.3535, 0.1198], ["Hf", 0.9017, 0.378, 0.1556], ["Mg", 0.1235, 0.8256, 0.161], ["O", 0.3257, 0.5719, 0.1572], ["O", 0.4758, 0.9469, 0.4068], ["Mg", 0.7723, 0.0316, 0.9173], ["Mg", 0.1247, 0.2779, 0.0075], ["N", 0.3595, 0.469, 0.7969], ["O", 0.1499, 0.3279, 0.3629], ["Hf", 0.2133, 0.4553, 0.2398], ["Hf", 0.7923, 0.6118, 0.901], ["O", 0.939, 0.5854, 0.5056], ["O", 0.0268, 0.0425, 0.4243], ["O", 0.2632, 0.819, 0.2642], ["O", 0.5938, 0.9788, 0.9055], ["O", 0.1718, 0.6308, 0.5657], ["Mg", 0.7251, 0.613, 0.2276], ["O", 0.3825, 0.6801, 0.4339], ["Hf", 0.423, 0.8262, 0.5525], ["O", 0.9986, 0.6995, 0.1568], ["Mg", 0.7729, 0.7834, 0.684], ["O", 0.0998, 0.743, 0.7639], ["O", 0.6412, 0.3116, 0.3501], ["Mg", 0.5127, 0.8455, 0.8074], ["O", 0.6052, 0.7704, 0.4917], ["O", 0.6422, 0.7203, 0.7899], ["O", 0.8977, 0.4847, 0.9815], ["Mg", 0.5259, 0.0925, 0.7826], ["N", 0.9573, 0.3378, 0.512], ["Mg", 0.8496, 0.4915, 0.6249], ["O", 0.037, 0.7899, 0.3954], ["N", 0.1706, 0.4123, 0.6318], ["Hf", 0.2009, 0.7363, 0.4211], ["N", 0.136, 0.9897, 0.7783], ["Hf", 0.3228, 0.5277, 0.6122], ["O", 0.9533, 0.2483, 0.0375], ["O", 0.3676, 0.3392, 0.2622], ["O", 0.5648, 0.5758, 0.2894], ["O", 0.9515, 0.1215, 0.6672], ["O", 0.9878, 0.9341, 0.2135], ["Hf", 0.7065, 0.2877, 0.7266], ["Hf", 0.5619, 0.0008, 0.076], ["Mg", 0.1671, 0.4624, 0.8046], ["Hf", 0.9042, 0.9107, 0.3959], ["O", 0.3012, 0.306, 0.0115], ["Hf", 0.2671, 0.735, 0.8357], ["N", 0.6725, 0.1278, 0.658], ["N", 0.8898, 0.2174, 0.2597], ["Mg", 0.5357, 0.4076, 0.233], ["O", 0.3518, 0.8872, 0.8598], ["O", 0.9245, 0.964, 0.9927], ["Mg", 0.1976, 0.019, 0.4159], ["Mg", 0.8186, 0.0228, 0.6545], ["Hf", 0.9536, 0.0858, 0.1219], ["O", 0.3443, 0.1223, 0.8183], ["N", 0.7099, 0.0272, 0.387], ["Hf", 0.5712, 0.0653, 0.5209], ["N", 0.8969, 0.8727, 0.572], ["O", 0.8524, 0.4968, 0.2832]]}, "run_times": ["r²SCAN and HSE06 on the channel's crystal in our DFT code (8 atoms): 279 s on 16 vCPUs (AMD EPYC).", "melt, quench and vibrations of the glass with PET-MAD, 6 runs (115 atoms): 2,309 to 3,335 s each on 4 vCPUs (AMD EPYC).", "r²SCAN relaxation of the glass in our DFT code, 6 runs (115 atoms): 183 to 632 s each on 16 vCPUs (AMD EPYC, Intel Xeon).", "levels of the glass in our DFT code, once with HSE06 and twice with dielectric-dependent PBE0, 6 runs (115 atoms): 439 to 1,338 s each on 16 vCPUs (AMD EPYC, Intel Xeon).", "melt and quench of the insulator on the channel with PET-MAD, 10 runs (255 atoms): 641 to 2,987 s each on 16 vCPUs (AMD EPYC, Intel Xeon).", "r²SCAN relaxation of the stack in our DFT code, 10 runs (255 atoms): 473 to 899 s each on 16 vCPUs (AMD EPYC, Intel Xeon)."]}